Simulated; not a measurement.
{"formula": "FeWO4", "space_group": "Cmmm", "property": "altermagnetism and spin splitting", "method": {"name": "r²SCAN+U (U = 2.5 eV on Fe and 3 eV on W)", "program": "dft", "known_error": "Its classing of a given order agreed with a second analysis for all 137 antiferromagnets in our tests, so it is as sure as the calculated order and structure."}, "notes": ["The values leave out spin–orbit coupling.", "The remaining notes are on the crystal's structure and ground state.", "The gap in r²SCAN+U may be too narrow, but a U on Mo or W can also open a gap in a crystal that is really a metal.", "The magnetic orders were compared without spin–orbit coupling, which is strong on W, and can change which is lowest.", "r²SCAN+U can choose the wrong magnetic order, or give one to a crystal that really has none."], "caution": "The crystal's structure or ground state is in some doubt; see the notes after the results.", "values": {"is_altermagnet": false, "largest_spin_moment_within_a_sphere_μB": 4.0}, "measured": ["Measured on FeWO4 (P2/c): ordered moment 4.75 μB (for Fe, 30 K, neutron powder diffraction).", "Measured on FeWO4 (P2/c): ordered moment 4.75 μB (for Fe, at 30 K, by neutron diffraction, on a powder)."], "structure": {"cell": {"a": 6.437, "b": 6.542, "c": 3.121}, "sites": [["Fe", "2a", 0, 0, 0], ["W", "2c", 0.5, 0, 0.5], ["O", "4h", 0.2042, 0, 0.5], ["O", "4i", 0, 0.3063, 0]], "relaxed_in": "r²SCAN+U (U = 2.5 eV on Fe and 3 eV on W)", "starting_structure": "a calculated one from the Alexandria database"}, "ground_state": {"method": "r²SCAN+U", "program": "dft", "energy_above_hull_meV_per_atom": 79, "magnetic_order": "antiferromagnetic"}, "notes_on_the_results": {"notes": ["In the calculated order, spins are parallel out to 3.58 Å, and opposed in all of the Fe–W pairs at 3.62 Å and in all of the Fe–Fe pairs at 4.59 Å. The real crystal's pattern can be another.", "It isn't an altermagnet, since a translation takes one spin's atoms to the other's, which makes the two spins' bands the same at every k-point. None of the orders that were searched is one.", "The remaining notes are on the crystal's structure and ground state.", "The crystal lies 79 meV per atom above another structure of this formula, a measured one (COD 9008124) in space group P2/c.", "A U works against bonds between atoms of Mo or W, and favours moments in their place. In this crystal, atoms of Mo or W have moments, and their polyhedra share edges or faces. Not all such neighbours really bond. But if these do, their moments, their couplings and the gap may be false, and a form with shorter bonds may be more stable. An oxide may also seem much more stable than it is: of 36 with such moments, the U lowered the energy above the hull in 28, and by over 100 meV per atom in 11."]}}